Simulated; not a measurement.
{"formula": "RbKF2", "space_group": "R-3m", "property": "orbital make-up of the electronic states", "method": {"name": "r²SCAN, with Löwdin's projections of the states", "program": "our DFT code", "known_error": "In our tests on 61 crystals, our DFT code and VASP agreed within 0.05 eV on a centre and 1 point on a share nine times in ten, but another choice of orbitals often changes a share by 10 to 60% of itself, and typically moves a centre by 0.1 eV, or by 0.3 for an early metal's d and 0.7 for a metal's p."}, "notes": ["Our DFT code projects the states on free atoms' orbitals, made orthogonal by Löwdin's method, and our own script averages over energy, so counts and shares are approximate.", "A shell's centre is the mean energy of the middle 80% of its filled states, over all its element's atoms, and its marks are the means around their 10% and 90% points. Its count includes its share of the bonds, so a formally empty shell has one too.", "What a shell has below the lowest energy that is counted, as in the 2s bands of N, O and F, is left out, so its count can be short.", "Energies are from the valence-band top, and states are counted down to −12 eV, or −17 for Rb 4p and K 3p. A shell may have gaps between its marks, so its centre is a mean and needn't be a level. Weight in a distant band can pull a mark far out, and the centre too.", "The shares of the highest filled and the lowest empty state are means over any states that are degenerate with them. Those within 0.3 eV can differ, since a flatter band nearby can outweigh that state.", "These states are calculated without spin–orbit coupling, which would split Rb 4p.", "The remaining notes are on the crystal's structure and ground state.", "The gap of a halide in r²SCAN is typically 25 to 35% too narrow, by our tests."], "caution": "Some of these results are doubtful; see the notes after them.", "structure": {"cell": {"a": 3.867, "c": 19.02}, "sites": [["Rb", "3a", 0, 0, 0], ["K", "3b", 0, 0, 0.5], ["F", "6c", 0, 0, 0.2451]], "relaxed_in": "r²SCAN", "starting_structure": "a calculated one from the Alexandria database"}, "values": {"filled_shells": {"Rb 4p": {"electrons_per_atom": 6.0, "centre_eV": -7.28, "lower_mark_eV": -7.6, "upper_mark_eV": -7.1}, "K 3p": {"electrons_per_atom": 6.0, "centre_eV": -9.72, "lower_mark_eV": -9.8, "upper_mark_eV": -9.6}, "F 2p": {"electrons_per_atom": 5.8, "centre_eV": -0.24, "lower_mark_eV": -0.5, "upper_mark_eV": 0.0}}, "shares_within_0.3_eV_of_the_valence_band_top_percent": {"F 2p": 97, "the rest": 3}, "shares_within_0.3_eV_of_the_conduction_band_bottom_percent": {"F 2p": 1, "the rest": 99}, "shares_of_the_highest_filled_state_percent": {"F 2p": 97, "the rest": 3}, "shares_of_the_lowest_empty_state_percent": {"the rest": 100}}, "ground_state": {"method": "r²SCAN", "program": "our DFT code", "energy_above_hull_meV_per_atom": 5, "magnetic_order": "none"}, "notes_on_the_results": {"notes": ["The highest energy at which Rb 4p holds most of the states is −6.95 eV, and the next band begins 6.20 eV above that. The highest energy at which K 3p holds most of the states is −9.55 eV, and the next band begins 1.85 eV above that.", "The rest of the states lies in shells that aren't named, such as most elements' outer s, or in no orbital, as between the atoms. At the conduction-band bottom it is so large that the named shells are a poor description. Most metals' empty p shells aren't projected on, so their neighbours' counts and shares take in part of that weight."]}, "run_times": {"this_property": ["Our DFT code, r²SCAN single point with density of states (4 atoms, 8×8×8 k-mesh, 17×17×17 k-mesh for the density of states): 41 s on 4 vCPUs (Intel Xeon)."]}}